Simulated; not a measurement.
{"formula": "ZrRh2", "space_group": "Pnma", "property": "plasma frequency and Fermi velocity", "method": {"name": "r²SCAN", "program": "The DFT code and BoltzTraP2 26.3.1", "known_error": "In our tests on 28 metals, its plasma frequencies missed the measured ones by 13% in the median and were mostly too high, most of all in the magnets Fe and FeSn, at 1.7 and 2.6 times the measured."}, "notes": ["BoltzTraP2 interpolated the bands from 9180 irreducible k-points. The sums over the Fermi surface are at 300 K, without spin–orbit coupling. The plasma frequency is Drude's, unscreened. All electrons are taken to have one mean free path λ, which isn't calculated. Correlations that make electrons heavier are left out."], "values": {"plasma_frequency_eV": 2.42, "rms_fermi_velocity_1e5_m_per_s": 2.54, "resistivity_times_mean_free_path_1e-16_ohm_m2": 24.1, "lowest_plasma_frequency_eV": 2.11, "highest_plasma_frequency_eV": 2.76, "resistivity_times_mean_free_path_along_best_axis_1e-16_ohm_m2": 19.8, "resistivity_times_mean_free_path_along_worst_axis_1e-16_ohm_m2": 30.1}, "structure": {"cell": {"a": 5.492, "b": 4.304, "c": 8.16}, "sites": [["Zr", "4c", 0.1859, 0.25, 0.107], ["Rh", "4c", 0.0498, 0.25, 0.7733], ["Rh", "4c", 0.1705, 0.25, 0.4369]], "relaxed_in": "r²SCAN", "starting_structure": "a calculated one from the Open Quantum Materials Database"}, "ground_state": {"method": "r²SCAN", "program": "dft", "energy_above_hull_meV_per_atom": 22, "magnetic_order": "none"}, "notes_on_the_results": {"notes": ["The plasma frequency is 2.76 eV along a, 2.34 along c and 2.11 along b, with a root mean square of 2.42. On their own k-mesh, these sums have 0.56 states per eV and atom at the Fermi level.", "The resistivity times λ is 19.8 × 10⁻¹⁶ Ω m² along a, 24.6 along c and 30.1 along b, with a harmonic mean of 24.1."]}, "run_times": {"this_property": ["r²SCAN single point with band energies, 25 runs (12 atoms, 240 k-points): from 10 s (bands at 80 k-points) to 36 s (bands at 834 k-points) on 16 vCPUs, summing to 10 min.", "BoltzTraP2, band interpolation and Boltzmann transport, 4 runs (12 atoms, 7 bands): from 4 s (80 irreducible k-points) to 10 s (1,242 irreducible k-points) on 4 vCPUs (AMD EPYC), summing to 23 s.", "BoltzTraP2, band interpolation and Boltzmann transport, 2 runs (12 atoms, 7 bands): 45 s (3,312 irreducible k-points) and 4.5 min (9,180 irreducible k-points) on 32 vCPUs (AMD EPYC).", "Together these used 5.6 vCPU-hours."]}}